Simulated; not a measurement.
{"series": "CH3C(C)CH2* → CH3C(C)CH* + H*, on the clean faces of conductors", "what_changes": "the face", "about": "These values are gathered from the members' own records, and the series may have further members that aren't given here. A pair of members is compared in the methods that have both. The methods disagree on it if two put it in opposite orders, each by more than any stated margin, and it's otherwise too close to tell if one is within that margin. Signs are counted likewise. A percentage is null where the mean size is within the margin. Agreement between methods doesn't show that they're right.", "quantities": [{"quantity": "the reaction's energy, in eV", "methods_and_checks": ["Plane-wave PAW DFT. rev-vdW-DF2 made the structures and vibrations, from starts that learned potentials proposed, and r²SCAN+rVV10, optB88-vdW and RPBE are single points on those structures. optB88-vdW is close kin to rev-vdW-DF2, so their agreement shows little, and RPBE has no dispersion, so it binds large fragments too weakly. A star marks what is adsorbed. Each fragment is alone in its cell on a clean face, where a film that grows is crowded and rough. Energies are electronic, with no zero-point energy unless they say so. Against 9 binding energies of H, O and small molecules on Ru, Rh and Ir, derived from measurements, the mean absolute error was 0.33 eV (29% of the mean size) in rev-vdW-DF2, 0.49 (43%) in r²SCAN+rVV10, 0.33 (29%) in optB88-vdW and 0.29 (25%) in RPBE. In rev-vdW-DF2, all of them were too strong. RPBE's error is mostly that of NH₃ and two alkanes, which it binds too weakly or not at all. In rev-vdW-DF2, 7 differences between them of over 0.2 eV (0.61 on average) were 25% off, and 100% had the right sign. So rev-vdW-DF2 missed our pass mark (0.2 eV and 25%, with differences under 50% off and 85% right in sign). Trends between faces are barely tested. No measured case had a halogen, a precursor or a large ligand, or was on Mo or a compound."], "members": [{"member": "Al₃Ti(110)", "rev-vdW-DF2": 0.11, "r²SCAN+rVV10": 0.07, "optB88-vdW": 0.09, "RPBE": 0.13}, {"member": "CoAl(110)", "rev-vdW-DF2": -0.04, "r²SCAN+rVV10": -0.06, "optB88-vdW": -0.03, "RPBE": 0.12}, {"member": "Ir(111)", "rev-vdW-DF2": 0.07, "r²SCAN+rVV10": -0.04, "optB88-vdW": 0.15, "RPBE": 0.13}, {"member": "Mo(110)", "rev-vdW-DF2": -0.52, "r²SCAN+rVV10": -0.63, "optB88-vdW": -0.46, "RPBE": -0.47}, {"member": "Mo₅Si₃(110)", "rev-vdW-DF2": 0.13, "r²SCAN+rVV10": 0.06, "optB88-vdW": 0.16, "RPBE": 0.17}, {"member": "Ni(111)", "rev-vdW-DF2": -0.08, "r²SCAN+rVV10": 0.01, "optB88-vdW": -0.05, "RPBE": -0.03}, {"member": "NiAl(110)", "rev-vdW-DF2": 0.19, "r²SCAN+rVV10": 0.13, "optB88-vdW": 0.19, "RPBE": 0.34}, {"member": "Rh(111)", "rev-vdW-DF2": -0.02, "r²SCAN+rVV10": -0.12, "optB88-vdW": 0.09, "RPBE": 0.07}, {"member": "Ru(0001)", "rev-vdW-DF2": -0.24, "r²SCAN+rVV10": -0.27, "optB88-vdW": -0.2, "RPBE": -0.22}, {"member": "Ru(10-11)", "rev-vdW-DF2": -0.47, "r²SCAN+rVV10": -0.53, "optB88-vdW": -0.37, "RPBE": -0.47}, {"member": "Ru(10-15)", "rev-vdW-DF2": -0.33, "r²SCAN+rVV10": -0.36, "optB88-vdW": -0.36, "RPBE": -0.4}, {"member": "RuAl(100)", "rev-vdW-DF2": 0.4, "r²SCAN+rVV10": 0.61, "optB88-vdW": 0.3, "RPBE": 0.38}, {"member": "RuAl(110)", "rev-vdW-DF2": -0.04, "r²SCAN+rVV10": -0.19, "optB88-vdW": 0.03, "RPBE": 0.07}, {"member": "TaSi₂(10-12)", "note": "CH3C(C)CH2* moves an atom of the slab by 0.88 Å, so it doesn't simply lie on the face as that was cut.", "rev-vdW-DF2": -0.38, "r²SCAN+rVV10": -0.42, "optB88-vdW": -0.38, "RPBE": -0.34}, {"member": "W(110)", "rev-vdW-DF2": -0.56, "r²SCAN+rVV10": -0.77, "optB88-vdW": -0.49, "RPBE": -0.58}, {"member": "γ-TiAl(110)", "rev-vdW-DF2": -0.42, "r²SCAN+rVV10": -0.48, "optB88-vdW": -0.41, "RPBE": -0.23}], "agreement": {"margin": 0.05, "all methods but RPBE": {"on_each_member's_sign": {"agree": 11, "disagree": 1, "too_close_to_tell": 4}, "on_each_pair's_order": {"agree": 96, "disagree": 5, "too_close_to_tell": 19}}, "all methods": {"on_each_member's_sign": {"agree": 11, "disagree": 3, "too_close_to_tell": 2}, "on_each_pair's_order": {"agree": 92, "disagree": 9, "too_close_to_tell": 19}}, "r²SCAN+rVV10 against rev-vdW-DF2": {"on_each_member's_sign": {"agree": 11, "disagree": 0, "too_close_to_tell": 5}, "on_each_pair's_order": {"agree": 104, "disagree": 1, "too_close_to_tell": 15}, "mean_difference": -0.0494, "mean_absolute_difference_as_percent_of_the_mean_size": 34.8, "mean_absolute_difference_in_changes_between_members_as_percent_of_their_mean_size": 29.3}, "optB88-vdW against rev-vdW-DF2": {"on_each_member's_sign": {"agree": 12, "disagree": 0, "too_close_to_tell": 4}, "on_each_pair's_order": {"agree": 100, "disagree": 0, "too_close_to_tell": 20}, "mean_difference": 0.0288, "mean_absolute_difference_as_percent_of_the_mean_size": 19.0, "mean_absolute_difference_in_changes_between_members_as_percent_of_their_mean_size": 18.3}, "RPBE against rev-vdW-DF2": {"on_each_member's_sign": {"agree": 12, "disagree": 0, "too_close_to_tell": 4}, "on_each_pair's_order": {"agree": 101, "disagree": 1, "too_close_to_tell": 18}, "mean_difference": 0.0544, "mean_absolute_difference_as_percent_of_the_mean_size": 27.3, "mean_absolute_difference_in_changes_between_members_as_percent_of_their_mean_size": 24.4}}}, {"quantity": "the barrier, as the rise from the reactants to the highest of them, the top and the products, in eV", "methods_and_checks": ["Plane-wave PAW DFT. rev-vdW-DF2 made the structures and vibrations, from starts that learned potentials proposed, and r²SCAN+rVV10, optB88-vdW and RPBE are single points on those structures. optB88-vdW is close kin to rev-vdW-DF2, so their agreement shows little, and RPBE has no dispersion, so it binds large fragments too weakly. A star marks what is adsorbed. Each fragment is alone in its cell on a clean face, where a film that grows is crowded and rough. Energies are electronic, with no zero-point energy unless they say so. Against 15 barriers of small molecules on Ru, Rh, Ir and NiAl, derived from measurements (three are those of functionals that match molecular beams, one of them RPBE), the mean absolute error was 0.41 eV (46% of the mean size) in rev-vdW-DF2, 0.50 (55%) in r²SCAN+rVV10, 0.35 (39%) in optB88-vdW and 0.16 (18%) in RPBE. On average rev-vdW-DF2 put the 7 from the gas 0.56 eV (77%) too low, the 5 splittings on the surface 0.29 eV (31%) too low and the 3 recombinations 0.28 eV (22%) too high. In rev-vdW-DF2, 29 differences between them of over 0.2 eV (0.87 on average) were 58% off, and 86% had the right sign. So rev-vdW-DF2 missed our pass mark (0.2 eV and 25%, with differences under 50% off and 85% right in sign). RPBE met it. Trends between faces are barely tested. No measured case had a halogen, a precursor or a large ligand, or was on Mo or a silicide."], "members": [{"member": "Al₃Ti(110)", "rev-vdW-DF2": 1.25, "r²SCAN+rVV10": 1.31, "optB88-vdW": 1.33, "RPBE": 1.33}, {"member": "CoAl(110)", "rev-vdW-DF2": 0.8, "r²SCAN+rVV10": 0.79, "optB88-vdW": 0.83, "RPBE": 0.94}, {"member": "Ir(111)", "rev-vdW-DF2": 0.68, "r²SCAN+rVV10": 0.6, "optB88-vdW": 0.79, "RPBE": 0.74}, {"member": "Mo(110)", "rev-vdW-DF2": 0.45, "r²SCAN+rVV10": 0.46, "optB88-vdW": 0.48, "RPBE": 0.43}, {"member": "Mo₅Si₃(110)", "rev-vdW-DF2": 1.33, "r²SCAN+rVV10": 1.38, "optB88-vdW": 1.34, "RPBE": 1.18}, {"member": "Ni(111)", "rev-vdW-DF2": 0.51, "r²SCAN+rVV10": 0.57, "optB88-vdW": 0.56, "RPBE": 0.56}, {"member": "NiAl(110)", "rev-vdW-DF2": 1.07, "r²SCAN+rVV10": 1.08, "optB88-vdW": 1.07, "RPBE": 1.23}, {"member": "Rh(111)", "rev-vdW-DF2": 0.52, "r²SCAN+rVV10": 0.47, "optB88-vdW": 0.63, "RPBE": 0.61}, {"member": "Ru(0001)", "rev-vdW-DF2": 0.34, "r²SCAN+rVV10": 0.34, "optB88-vdW": 0.38, "RPBE": 0.36}, {"member": "Ru(10-11)", "rev-vdW-DF2": 0.29, "r²SCAN+rVV10": 0.31, "optB88-vdW": 0.34, "RPBE": 0.3}, {"member": "Ru(10-15)", "rev-vdW-DF2": 0.3, "r²SCAN+rVV10": 0.32, "optB88-vdW": 0.3, "RPBE": 0.27}, {"member": "RuAl(100)", "rev-vdW-DF2": 1.28, "r²SCAN+rVV10": 1.3, "optB88-vdW": 1.35, "RPBE": 1.38}, {"member": "RuAl(110)", "rev-vdW-DF2": 0.58, "r²SCAN+rVV10": 0.54, "optB88-vdW": 0.65, "RPBE": 0.68}, {"member": "TaSi₂(10-12)", "note": "CH3C(C)CH2* moves an atom of the slab by 0.88 Å, so it doesn't simply lie on the face as that was cut.", "rev-vdW-DF2": 0.65, "r²SCAN+rVV10": 0.69, "optB88-vdW": 0.68, "RPBE": 0.7}, {"member": "W(110)", "rev-vdW-DF2": 0.4, "r²SCAN+rVV10": 0.4, "optB88-vdW": 0.43, "RPBE": 0.38}, {"member": "γ-TiAl(110)", "rev-vdW-DF2": 0.65, "r²SCAN+rVV10": 0.69, "optB88-vdW": 0.7, "RPBE": 0.93}], "agreement": {"margin": 0.05, "all methods but RPBE": {"on_each_member's_sign": {"agree": 16, "disagree": 0}, "on_each_pair's_order": {"agree": 100, "disagree": 3, "too_close_to_tell": 17}}, "all methods": {"on_each_member's_sign": {"agree": 16, "disagree": 0}, "on_each_pair's_order": {"agree": 98, "disagree": 5, "too_close_to_tell": 17}}, "r²SCAN+rVV10 against rev-vdW-DF2": {"on_each_member's_sign": {"agree": 16, "disagree": 0}, "on_each_pair's_order": {"agree": 107, "disagree": 0, "too_close_to_tell": 13}, "mean_difference": 0.00937, "mean_absolute_difference_as_percent_of_the_mean_size": 4.6, "mean_absolute_difference_in_changes_between_members_as_percent_of_their_mean_size": 11.2}, "optB88-vdW against rev-vdW-DF2": {"on_each_member's_sign": {"agree": 16, "disagree": 0}, "on_each_pair's_order": {"agree": 103, "disagree": 0, "too_close_to_tell": 17}, "mean_difference": 0.0475, "mean_absolute_difference_as_percent_of_the_mean_size": 6.8, "mean_absolute_difference_in_changes_between_members_as_percent_of_their_mean_size": 9.7}, "RPBE against rev-vdW-DF2": {"on_each_member's_sign": {"agree": 16, "disagree": 0}, "on_each_pair's_order": {"agree": 105, "disagree": 1, "too_close_to_tell": 14}, "mean_difference": 0.0575, "mean_absolute_difference_as_percent_of_the_mean_size": 12.3, "mean_absolute_difference_in_changes_between_members_as_percent_of_their_mean_size": 26.7}}}]}